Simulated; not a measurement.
{"formula": "CsTl6Bi2", "space_group": "P4/mmm", "property": "Bader charges", "method": {"name": "r²SCAN+rVV10, with Bader's analysis of the density", "program": "our DFT code", "known_error": "In our tests on over 100 crystals, our DFT code's and VASP's mean charges of an element differed by 0.01 e in the median, and by about 0.3 e at most, in perchlorates, where our DFT code's match a calculation with all the electrons."}, "notes": ["Sites are numbered by element in the order of the structure's list, and are given only where an element's atoms differ by 0.05 e or more.", "A Bader charge is not an oxidation state: in a salt it's usually smaller, and in an alloy it also counts how the atoms share the space.", "Our own script averages the atoms' charges, and gives any maximum of the density on a bond between two like atoms of a non-metal or metalloid to those atoms.", "Electrons between the atoms, as in an electride, count as an atom's unless the density has a maximum there.", "The values leave out spin–orbit coupling."], "caution": "The crystal's structure or ground state is in some doubt; see the notes after the results.", "values": {"mean_charges_e": {"Cs": 0.7, "Tl": 0.02, "Bi": -0.42}, "charges_of_unlike_sites_e": {"Tl1": -0.04, "Tl2": 0.11, "Tl3": 0.02}, "mean_basin_volumes_Å3": {"Cs": 39.8, "Tl": 31.2, "Bi": 41.8}}, "structure": {"cell": {"a": 5.302, "c": 11.042}, "sites": [["Cs", "1a", 0, 0, 0], ["Tl", "1b", 0, 0, 0.5], ["Tl", "1d", 0.5, 0.5, 0.5], ["Tl", "4i", 0, 0.5, 0.3114], ["Bi", "2h", 0.5, 0.5, 0.1404]], "relaxed_in": "r²SCAN+rVV10", "starting_structure": "a calculated one from the Alexandria database"}, "ground_state": {"method": "r²SCAN+rVV10", "program": "our DFT code", "energy_above_hull_meV_per_atom": 35, "magnetic_order": "none"}, "notes_on_the_results": {"notes": ["The remaining notes are on the crystal's structure and ground state.", "Spin–orbit coupling takes the ground state's density of states at the Fermi level from 0.53 to 0.36 per eV per atom. So large a change may come from a sharp peak, and is then unreliable."]}, "run_times": {"this_property": ["Our DFT code, r²SCAN+rVV10 single point with Bader charges (9 atoms, 294 k-points): 16 s on 4 vCPUs (AMD EPYC)."]}}